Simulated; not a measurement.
{"formula": "WO3", "space_group": "P2_1/c", "property": "a dopant's or impurity's charge states, levels and formation energy", "of": {"defect": "interstitial Zn"}, "series": ["Guests between the atoms in WO3 (P2_1/c)", "Zn between the atoms in different crystals"], "results": {"r²SCAN": {"method": {"name": "r²SCAN supercell at one k-point, searched from several starting structures in PBEsol, corrected for its size, and set against HSE06's band edges, with the energies of the states that are stable or nearly so from a larger supercell of 160 atoms", "program": "VASP 6.6.1 for the supercells and the alignment of the band edges, and our DFT code for the host's permittivities, gap in HSE06 and competing phases, with our own scripts for the search, the relaxations and the size correction", "known_error": "As it's run here, against 10 measured levels of interstitials (all in Si or Ge), this method was 0.08 eV off on average, or 7% of the gap (18% at worst), where guessing mid-gap is 27% off. Any that it didn't find in the gap (2) count as at its edge. That passed our mark. The tests of the method as it's run here weren't blind: the calculation, and our rules for which values count, were refined after results on those cases had been seen, though nothing was fitted to them. Formation energies were checked only for 8 interstitial 3d metals in Si, and were 0.43 eV (16%) from measured ones on average, and mostly too low.", "formation_energies": "They are VASP's, all lowered by 0.04 eV, which is our DFT code's difference from it on single points at a charge of +2, each with its own elements. That is because VASP's PAW files here are lighter."}, "values": {"host_band_gap_in_HSE06_eV": 3.1, "stable_charges": [2, 1, 0], "further_charges_may_be_stable": true, "transition_levels": [{"charges": "+2/+1", "rests_on": "a hydrogen-like model with r²SCAN's band mass", "above_valence_band_eV": 3.05, "below_conduction_band_eV": 0.05, "kind": "shallow donor"}, {"charges": "+1/0", "rests_on": "a hydrogen-like model with r²SCAN's band mass", "above_valence_band_eV": 3.09, "below_conduction_band_eV": 0.01, "kind": "shallow donor"}], "formation_energy_with_fermi_level_at_valence_band_top_eV": {"+2": -4.76, "+1": -1.71, "0": 1.38}, "formation_energy_with_fermi_level_in_mid_gap_eV": -1.66, "growth_for_these_energies": {"favours_the_defect": "most", "chemical_potentials_from_elements_at_0_K_eV": {"Zn": -1.3}, "in_equilibrium_with": ["solid ZnWO₄ from the Materials Project", "solid W₉O₂₆ (structure by analogy)"]}}, "bader_charges": {"method": "Bader's partition of r²SCAN's density in our DFT code, on VASP's structures and spins, in units of e. They are usually much smaller than formal charges.", "by_the_cell's_charge": {"+2": {"guest": 1.41, "nearest_neighbours": [{"element": "O", "count": 6, "mean_charge": -1.13, "in_the_perfect_crystal": -1.06}]}}}, "second_code": {"method": "Our DFT code repeated the stable states in r²SCAN as single points on VASP's structures and spins, with its own PAW files and its own energies of the elements. It then searched each for a lower electronic state, with the spin free and the atoms held. The structures, the band edges, any change in a larger supercell and any hydrogen-like estimate are taken from the first calculation, so those aren't checked.", "formation_energy_from_the_elements_in_mid_gap": {"VASP_eV": -2.92, "dft_eV": -2.96, "difference_as_percent": -1.2}, "search_by_charge": {"+2": "It found no state more than 0.05 eV lower."}}}, "HSE06": {"method": {"name": "HSE06 supercell at one k-point, with the atoms relaxed from where r²SCAN left them after a search in PBEsol, and corrected for its size, with r²SCAN's changes of energy in a larger supercell of 160 atoms", "program": "Our DFT code, after the semilocal runs in VASP 6.6.1, with our own scripts for the search, the relaxations and the size correction", "known_error": "As it's run here, against 9 measured levels of interstitials (all in Si or Ge), this method was 0.13 eV off on average, or 12% of the gap (28% at worst), where guessing mid-gap is 26% off. Any that it didn't find in the gap (2) count as at its edge. That missed our pass mark, since it lacked over a fifth of the levels. It gave no value for 1 more. The tests of the method as it's run here weren't blind: the calculation, and our rules for which values count, were refined after results on those cases had been seen, though nothing was fitted to them."}, "values": {"host_band_gap_eV": 3.17, "stable_charges": [2, 1, 0], "further_charges_may_be_stable": true, "transition_levels": [{"charges": "+2/+1", "above_valence_band_eV": 2.99, "below_conduction_band_eV": 0.17, "doubt": "One of its states may have a widely spread carrier, so it is less sure"}, {"charges": "+1/0", "above_valence_band_eV": null, "below_conduction_band_eV": null}]}}, "DD-RSH-CAM": {"method": {"name": "DD-RSH-CAM supercell at one k-point, with the atoms relaxed from where r²SCAN left them after a search in PBEsol, and corrected for its size, with r²SCAN's changes of energy in a larger supercell of 160 atoms", "program": "Our DFT code, after the semilocal runs in VASP 6.6.1, with our own scripts for the search, the relaxations and the size correction", "known_error": "As it's run here, against 9 measured levels of interstitials (all in Si or Ge), this method was 0.23 eV off on average, or 20% of the gap (54% at worst), and mostly too high, where guessing mid-gap is 26% off. Any that it didn't find in the gap (2) count as at its edge. That missed our pass mark, since it lacked over a fifth of the levels. It gave no value for 1 more. The tests of the method as it's run here weren't blind: the calculation, and our rules for which values count, were refined after results on those cases had been seen, though nothing was fitted to them."}, "values": {"host_band_gap_eV": 3.86, "stable_charges": [2, 1, 0], "further_charges_may_be_stable": true, "transition_levels": [{"charges": "+2/+1", "above_valence_band_eV": 3.47, "below_conduction_band_eV": 0.39, "doubt": "One of its states may have a widely spread carrier, so it is less sure"}, {"charges": "+1/0", "above_valence_band_eV": null, "below_conduction_band_eV": null}]}}}, "agreement": "The functionals r²SCAN, HSE06 and DD-RSH-CAM agree that this defect can turn positive (a donor level), and that it is stable at a charge of +2, +1 and 0. A level counts here however deep it is, and needn't dope the crystal. Further charges may be stable in each. The one level that can be compared is (+2/+1): r²SCAN, HSE06 and DD-RSH-CAM put it 98%, 94% and 90% of the way up their gaps, and differ by 8% of the gap. In r²SCAN it is taken as shallow, with a hydrogen-like model's depth. Levels that aren't settled in HSE06 and DD-RSH-CAM are left out of this comparison, and may differ more. These results aren't independent: the hybrids start from r²SCAN's structures and spins, or from each other's, and try no other charge, and r²SCAN takes HSE06's band edges.", "formation_energy_from_the_elements_in_mid_gap": {"about": "The guest comes from its element at 0 K, and any atom that it replaces returns to its own, so no compound limits their chemical potentials. The Fermi level is in the middle of HSE06's gap, and each method has its own lowest charge there. The elements have r²SCAN's structures and magnetic orders in each method, but for weak moments and moves worth under 0.05 eV, and any change that r²SCAN found in a larger supercell is added in each. Unless it's noted otherwise, the r²SCAN and rev-vdW-DF2 values are VASP's, shifted by our DFT code's difference from it on single points in r²SCAN. The HSE06 value comes from the same code and supercells as its levels, with no dispersion forces. The rev-vdW-DF2 value comes from single points in VASP on r²SCAN's structures and spins, at each charge within 0.5 eV of the lowest in r²SCAN. HSE06's and rev-vdW-DF2's formation energies haven't been checked against measurements.", "r²SCAN": {"program": "VASP, shifted towards our DFT code", "charge": 2, "energy_eV": -2.96}, "HSE06": {"program": "our DFT code", "charge": 2, "energy_eV": -2.7, "by_charge_with_fermi_level_at_valence_band_top_eV": {"+2": -5.87, "+1": -2.87}}, "rev-vdW-DF2": {"program": "VASP, shifted towards our DFT code", "charge": 2, "energy_eV": -2.88}, "agreement": {"on_the_sign": "they agree", "spread_eV": 0.26, "spread_as_percent_of_the_mean_size": 9}}, "explaining_quantities": {"about": "These are for the first supercell, and the charges that came out stable, except those whose energy is only an estimate. Each functional relaxes from the last one's structure, and stops once it's predicted to gain under 8 meV more (16 in r²SCAN, after its first step), so distances may be a few hundredths of an Å off its own minimum, or still the last one's. One k-point can split bonds that should be equal, by as much as 6% for a soft centre in a narrow gap, and so a splitting of that size doesn't show a real distortion. A guest's move off its site may be false too. Orbitals are Kohn–Sham ones at the supercell's one k-point, which misses the band edges, and count from that functional's own valence-band top with no correction for the cell's charge, so they aren't transition levels. The nearest atoms needn't all be bonded.", "host_band_edges_on_r²SCAN's_structure_with_the_mean_potentials_aligned": {"r²SCAN": {"valence_band_top_eV": 0.0, "conduction_band_bottom_eV": 2.1}, "HSE06": {"valence_band_top_eV": -0.67, "conduction_band_bottom_eV": 2.43}}, "host_static_permittivity_in_r²SCAN_principal_values": [10.3, 37.6, 60.6], "r²SCAN": {"moments_and_shares": "within VASP's atomic spheres", "by_charge": {"+2": {"nearest_atoms_Å": {"O": [2.05, 2.05, 2.08, 2.33, 2.39, 2.46]}, "largest_move_of_a_host_atom_Å": 0.31, "the_cell's_moment_μB": 0, "highest_filled_orbital": {"eV": -0.07, "percent_on_the_guest": 0}, "lowest_empty_orbital": {"eV": 2.51, "percent_on_the_guest": 0}}}}, "HSE06": {"moments_and_shares": "Hirshfeld's and Voronoi's, in our DFT code", "by_charge": {"+2": {"nearest_atoms_Å": {"O": [2.06, 2.06, 2.09, 2.29, 2.34, 2.44]}, "largest_move_of_a_host_atom_Å": 0.36, "the_cell's_moment_μB": 0, "highest_filled_orbital": {"eV": -0.07, "percent_on_the_guest": 0}, "lowest_empty_orbital": {"eV": 3.58, "percent_on_the_guest": 0}}, "+1": {"nearest_atoms_Å": {"O": [2.05, 2.08, 2.08, 2.24, 2.44, 2.48]}, "largest_move_of_a_host_atom_Å": 0.38, "the_cell's_moment_μB": 1, "moment_on_the_guest_μB": 0.0, "highest_filled_orbital": {"eV": 2.6, "percent_on_the_guest": 0}, "lowest_empty_orbital": {"eV": 3.34, "percent_on_the_guest": 0}}}}, "DD-RSH-CAM": {"moments_and_shares": "Hirshfeld's and Voronoi's, in our DFT code", "by_charge": {"+2": {"nearest_atoms_Å": {"O": [2.09, 2.1, 2.15, 2.21, 2.28, 2.41]}, "largest_move_of_a_host_atom_Å": 0.41, "the_cell's_moment_μB": 0, "highest_filled_orbital": {"eV": -0.12, "percent_on_the_guest": 0}, "lowest_empty_orbital": {"eV": 4.35, "percent_on_the_guest": 0}}, "+1": {"nearest_atoms_Å": {"O": [2.11, 2.13, 2.16, 2.17, 2.36, 2.44]}, "largest_move_of_a_host_atom_Å": 0.41, "the_cell's_moment_μB": 1, "moment_on_the_guest_μB": 0.0, "highest_filled_orbital": {"eV": 2.78, "percent_on_the_guest": 0}, "lowest_empty_orbital": {"eV": 4.09, "percent_on_the_guest": 0}}}}}, "structure": {"host": {"relaxed_in": "r²SCAN", "relaxed_by": "our DFT code", "cell": {"a": 5.285, "b": 5.195, "c": 7.74, "beta": 91.36}, "sites": [["W", "4e", 0.2458, 0.2352, 0.2141], ["O", "4e", 0.0393, 0.5369, 0.2825], ["O", "4e", 0.2482, 0.1853, 0.494], ["O", "4e", 0.469, 0.5314, 0.7175]], "starting_structure": "a calculated one from the Materials Project"}, "defect_in_r²SCAN": {"supercell_vectors_Å": [[0.0, -10.39, 0.0], [10.571, 0.0, 0.012], [5.093, -5.195, 7.743]], "the_16_nearest_atoms_from_the_guest_by_charge_Å": {"+2": [["O", -0.71, -0.96, -1.66], ["O", 0.31, 2.02, -0.23], ["O", 1.3, -0.91, 1.35], ["O", -1.2, -1.35, 1.47], ["O", -2.35, 0.43, -0.16], ["O", -0.84, 1.15, 2.0], ["O", 0.34, -2.91, -0.13], ["O", 1.89, -1.46, -1.84], ["W", -2.57, 0.11, 1.58], ["O", 1.47, 1.1, -2.4], ["O", 3.01, 0.4, -0.21], ["O", -1.17, 1.54, -2.44], ["O", 1.84, 1.6, 2.01], ["W", 0.48, -2.62, -1.86], ["W", 0.16, -2.55, 2.02], ["W", -2.23, 0.08, -2.38]]}}}, "notes": {"on all the methods": ["Charges from +2 to 0 were calculated, in a supercell of 64 atoms whose images lie 10.4 Å apart. There, at one mean-value k-point, away from Γ, VASP relaxed 26 defect structures with PBEsol, and then, with r²SCAN, the best at each charge that the defect held. A relaxation stops, often at its first step in the second functional, once it is predicted to gain under 4 meV more in the first or 8 meV in the second (16 after its first step), and that gain is counted. One that runs out of steps may have up to 50 meV left. The size correction (after Kumagai and Oba) uses a static permittivity of 10 to 61 by axis. Of the structures in PBEsol, 12 began from random places, at a charge of +2. Where PBEsol left other forms near the best there, the lowest few were relaxed in r²SCAN too. That stage found no clearly lower state that is counted. Since the first supercell's size can decide between close structures, three more of them, at a charge of +2, were relaxed in r²SCAN in a larger one too. No clearly lower state came of that.", "Only its likeliest places and some random ones were calculated, so a lower one may have been missed.", "A guest that takes a host atom's site, and leaves that atom between the others, can count as this defect too, but the search often misses such forms. The values aren't compared with those of the two as separate defects, which may cost less.", "Only the nearest neighbours are listed, so longer bonds may be left out.", "Every value leaves out spin–orbit coupling, which in r²SCAN narrows the host's gap by 0.05 eV (2%).", "The host was relaxed with its symmetry kept. On a coarser k-mesh that both codes took, VASP's gap with the supercell's PAW files differs from our DFT code's in HSE06 by −0.182 eV (−5.9%), and in DD-RSH-CAM by −0.275 eV (−7.0%). The conduction-band bottom is set by our DFT code's gap, so depths below it from VASP's cells would change by as much against VASP's own.", "DD-RSH-CAM's share of exact exchange comes from the electronic permittivity in r²SCAN, and wasn't made self-consistent. Fitted to the screening in the random-phase approximation on r²SCAN's bands, its inverse range is 1.33 Å⁻¹.", "The search can still miss a lower structure. In 91 settled defects of a random sample, twelve further random starting structures at each charge that they held lowered the least energy at some Fermi level by over 0.1 eV in 11, in r²SCAN's first supercell. The median of those falls was 0.4 eV (17% of the gap), and the largest 1.9 eV. Counting unstable charges too, 27 of 424 states fell by over 0.1 eV. This record's values include no such further random structures.", "To scale any error here, 0.1 eV is 3.2% of this crystal's gap in HSE06. The tests and other runs of ours that the methods' notes cite mostly used earlier builds of the programs."], "on r²SCAN": ["Aligned by the mean electrostatic potential, HSE06's valence-band top lies 0.67 eV below r²SCAN's, and its conduction-band bottom 0.33 eV above r²SCAN's, whose gap is 2.10 eV with the supercell's settings. Unless it is said below, a deep level stays put while those edges move, so its depth changes by that edge's shift.", "With r²SCAN, VASP also relaxed the states that are stable or nearly so in a larger supercell, of 160 atoms whose images lie 13.9 Å apart, and corrected them likewise. That changed their energies by +0.19 eV at +2. The results include those changes, while the structures are the first cell's. Any other charge takes the change of the nearest one that was repeated. Counting from the valence-band top, the first cell alone gave (+2/+1) shallow, about 0.051 eV from the conduction-band bottom by a hydrogen-like model; (+1/0) shallow, about 0.013 eV from the conduction-band bottom by a hydrogen-like model. A still larger cell might move the formation energy by up to as much again, either way.", "The level (+2/+1) is shallow: no deeper state of its electron was found by a search that began in PBEsol, and a hydrogen-like model with a calculated band mass of 0.77 free-electron masses binds it by roughly 0.051 eV. The level (+1/0) is shallow: no deeper state of its electron was found by a search that began in PBEsol, and a hydrogen-like model with a calculated band mass of 0.77 free-electron masses binds it by roughly 0.013 eV.", "At a charge of +2, it has 6 O at 2.05 to 2.46 Å.", "From its element at 0 K, whatever else that would form, it costs 1.30 eV less.", "No run was made at a negative charge, since the search stops where PBEsol shows no level of the defect's own for more electrons, so such a state isn't ruled out.", "O₂ is taken as no richer than at 1000 K and 1 bar, and all else is at 0 K. With the Fermi level less than 2.38 eV above the valence-band top its energy is below zero, so it would form until it had pushed the Fermi level back.", "In such a compound of W, HSE06's gap may be too wide as well as too narrow, and the levels' depths err with it. The edges' error also passes into the formation energies of charged states, and of those with a shallow or localised carrier.", "The chemical potentials rest on energies at 0 K in r²SCAN, by our DFT code, of the elements, the host and any competing phases, each relaxed within its symmetry and searched for lower magnetic states in small cells. Those phases were picked from lists of known and predicted crystals by earlier calculations and learned potentials' estimates, so one may have been missed. Unmeasured cells that seem to be only the host with a little of the guest weren't counted.", "The potentials depend on a compound of which our lists have no measured structure. If it isn't really so stable, the defect would usually cost less."], "on HSE06": ["Our DFT code then relaxed the perfect cell and two of the defect's structures in HSE06, on the same lattice. The perfect cell's atoms moved by up to 0.07 Å, which gained 0.29 eV, and the defect's structures were given the same moves beforehand. The valence-band top and the gap of 3.17 eV are HSE06's by our DFT code for the crystal's own cell, whose atoms were relaxed likewise, but on a k-mesh and with its symmetry kept. That widened the gap by 0.06 eV.", "A carrier that is widely spread in r²SCAN isn't shown to be localised in the hybrid. Such an electron's level is less sure.", "At each structure's end our DFT code searched for a lower electronic state, with the net spin free. The atoms were held in that search, so it can miss a state that is lower only once they have moved. For the states that count it found none more than 0.03 eV lower.", "With r²SCAN, VASP also relaxed the states that are stable or nearly so in a larger supercell, of 160 atoms whose images lie 13.9 Å apart, and corrected them likewise. That changed their energies by +0.19 eV at +2. HSE06 wasn't run in that cell, and its energies at those charges are given the same changes. Any other charge takes the change of the nearest one that was repeated.", "As the Fermi level rises through the gap, the defect's charge goes from +2 to +1, then 0. (+2/+1) lies 2.99 eV above the valence-band top and 0.17 eV below the conduction-band bottom. (+1/0) isn't settled: at a charge of 0, a further electron may well be held like the one before it, but this method can't show by how much. It isn't known whether the defect can turn negative.", "Counting from the valence-band top, the study from r²SCAN's energies, in HSE06's gap of 3.10 eV on r²SCAN's structure, has (+2/+1) shallow, about 0.051 eV from the conduction-band bottom by a hydrogen-like model; (+1/0) shallow, about 0.013 eV from the conduction-band bottom by a hydrogen-like model.", "At a charge of +2, it has 6 O at 2.06 to 2.44 Å. At a charge of +1, with one unpaired electron and 85% of the atoms' spin on eight W, it has 6 O at 2.05 to 2.48 Å.", "The defect's own relaxation in HSE06 gained 0.07 eV at +2 and 0.20 eV at +1.", "The following capture's numbers are only for information, and aren't settled, since a carrier has a wide orbital, which so small a cell confines. At a charge of +1 the defect can capture a hole from the valence-band top, which frees 2.99 eV. The atoms then move, by 4.2 amu^½ Å in mass-weighted distance, and give 0.51 eV to phonons, so the emission peaks at 2.49 eV. Of that relaxation, 0.21 eV is the correction for the cell's size, mostly for the ions' polarisation beyond it. The motion and its forces are only those within the cell. By the forces that set off that motion, the phonons' mean energy is 41 meV, and so the Huang–Rhys factor is 12. That makes the band 0.34 eV wide at half its height in the cold, and 0.42 eV at 300 K. The two states' parabolas cross 3.0 eV up, which is the classical barrier to capture without light. Any error in HSE06's gap passes into these energies.", "In such a compound of W, HSE06's gap may be too wide as well as too narrow, and the levels' depths err with it."], "on DD-RSH-CAM": ["Our DFT code then relaxed the perfect cell and two of the defect's structures in DD-RSH-CAM, on the same lattice. The perfect cell's atoms moved by up to 0.17 Å, which gained 1.23 eV, and the defect's structures were given the same moves beforehand. The valence-band top and the gap of 3.86 eV are DD-RSH-CAM's by our DFT code for the crystal's own cell, whose atoms were relaxed likewise, but on a k-mesh and with its symmetry kept. That narrowed the gap by 0.04 eV. DD-RSH-CAM's share of exact exchange falls from 100% at short range to 19% at long range, which is the inverse of the crystal's electronic permittivity, and is half way between at 0.4 Å. Where a band edge is made of d levels whose shell isn't full, DD-RSH-CAM's gap can be far too wide: by 1 to 3 eV in the monoxides from MnO to NiO (Liu et al., 2020, J. Phys.: Condens. Matter 32, 015502). In our tests it is 0.7 eV too wide in TiO₂, whose shell is empty, and in LiCoO₂, whose cobalt has no moment, it is 6.5 eV where HSE06 gives 4.2.", "A carrier that is widely spread in r²SCAN isn't shown to be localised in the hybrid. Such an electron's level is less sure.", "At each structure's end our DFT code searched for a lower electronic state, with the net spin free. The atoms were held in that search, so it can miss a state that is lower only once they have moved. For the states that count it found none more than 0.03 eV lower.", "With r²SCAN, VASP also relaxed the states that are stable or nearly so in a larger supercell, of 160 atoms whose images lie 13.9 Å apart, and corrected them likewise. That changed their energies by +0.19 eV at +2. DD-RSH-CAM wasn't run in that cell, and its energies at those charges are given the same changes. Any other charge takes the change of the nearest one that was repeated.", "As the Fermi level rises through the gap, the defect's charge goes from +2 to +1, then 0. (+2/+1) lies 3.47 eV above the valence-band top and 0.39 eV below the conduction-band bottom. (+1/0) isn't settled: at a charge of 0, a further electron may well be held like the one before it, but this method can't show by how much. It isn't known whether the defect can turn negative.", "Counting from the valence-band top, the study from r²SCAN's energies, in HSE06's gap of 3.1 eV, has (+2/+1) shallow, about 0.051 eV from the conduction-band bottom by a hydrogen-like model; (+1/0) shallow, about 0.013 eV from the conduction-band bottom by a hydrogen-like model.", "At a charge of +2, it has 6 O at 2.09 to 2.41 Å. At a charge of +1, with one unpaired electron and 84% of the atoms' spin on eight W, it has 6 O at 2.11 to 2.44 Å.", "The defect's own relaxation in DD-RSH-CAM gained 0.22 eV at +2 and 0.28 eV at +1.", "The following capture's numbers are only for information, and aren't settled, since a carrier has a wide orbital, which so small a cell confines. At a charge of +1 the defect can capture a hole from the valence-band top, which frees 3.47 eV. The atoms then move, by 4.2 amu^½ Å in mass-weighted distance, and give 0.53 eV to phonons, so the emission peaks at 2.93 eV. Of that relaxation, 0.21 eV is the correction for the cell's size, mostly for the ions' polarisation beyond it. The motion and its forces are only those within the cell. By the forces that set off that motion, the phonons' mean energy is 44 meV, and so the Huang–Rhys factor is 12. That makes the band 0.36 eV wide at half its height in the cold, and 0.43 eV at 300 K. The two states' parabolas cross 4.0 eV up, which is the classical barrier to capture without light. Any error in DD-RSH-CAM's gap passes into these energies."]}, "run_times": ["HSE06 single point, with a search for lower states, in our DFT code, 2 runs (64 to 65 atoms): 93 to 432 s each on 8 vCPUs (AMD EPYC).", "HSE06 relaxation, with a search for lower states, in our DFT code, 3 runs (64 to 65 atoms): 259 to 4,539 s each on 8 vCPUs (AMD EPYC, Intel Xeon).", "HSE06 band edges of the host in our DFT code (16 atoms): 20 s on 16 vCPUs (AMD EPYC).", "HSE06 relaxation of the host's own cell in our DFT code (16 atoms): 77 s on 8 vCPUs (AMD EPYC).", "HSE06 band edges of the host in our DFT code (16 atoms): 58 s on 8 vCPUs (Intel Xeon).", "DD-RSH-CAM single point, with a search for lower states, in our DFT code, 2 runs (64 to 65 atoms): 172 to 435 s each on 8 vCPUs (AMD EPYC).", "DD-RSH-CAM relaxation, with a search for lower states, in our DFT code, 3 runs (64 to 65 atoms): 954 to 1,890 s each on 8 vCPUs (AMD EPYC, Intel Xeon).", "DD-RSH-CAM band edges of the host in our DFT code (16 atoms): 30 s on 16 vCPUs (AMD EPYC).", "DD-RSH-CAM relaxation of the host's own cell in our DFT code (16 atoms): 395 s on 8 vCPUs (Intel Xeon).", "DD-RSH-CAM band edges of the host in our DFT code (16 atoms): 154 s on 8 vCPUs (Intel Xeon).", "HSE06 single point of a reference in our DFT code (2 atoms): 28 s on 8 vCPUs (AMD EPYC).", "r²SCAN single point, with a search for lower states, in our DFT code, 2 runs (64 to 65 atoms): 33 to 38 s each on 8 vCPUs (AMD EPYC).", "r²SCAN single point of a reference in our DFT code (2 atoms): 6 s on 8 vCPUs (AMD EPYC)."]}